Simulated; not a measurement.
{"subject": "A step of wet etching: the Ge–Si bond of Ge(SiH₃)(OH)₂–SiH₃, attacked in water by F⁻, with 2 further water molecules", "context": "The cluster is a free molecule that stands for one site of SiGe, with no lattice to hold it. The etchant is met in ammonium fluoride and buffered HF. Clusters and etchants are crossed systematically, so this needn't be a workable etch, and one step's rate isn't a film's etch rate.", "cluster_smiles": "[OH][Ge:1]([OH])([SiH3])[SiH3:2]", "etchant_smiles": "[F-:3]", "numbered_atoms": "1 is the centre, 2 leaves it, and 3 or an atom like it attacks. Protons on N, O, S and halogens are free to move, so the names are of the starting forms.", "total_charge": -1, "method": {"search": "A learned potential (OrbMol-v2), with a correction for the solvent that we fitted to DFT, searched at random for the complexes, intermediates and saddles, with protons passing directly or by way of the other molecules. It kept only paths on which the named etchant breaks the named bond, though a water may bind the centre too, and which leave the cluster's other bonds whole. So an attack by another of the molecules, on another bond or on a capping group may be faster. Most of that search ran on a quicker network that we taught to copy the potential, which then refined the lowest. All structures are closed shells, so no path by way of radicals, or of the solid's own electrons and holes, was searched.", "structures_and_vibrations": "B3LYP-D4 in PySCF, in a C-PCM continuum of water with SMD's radii (but at least 2 Å for metals), then converged the lowest candidates, followed each saddle downhill to both its ends by relaxations in short steps, and gave the vibrations, by differences of its forces. Its basis is def2-SVP on H to F, and def2-TZVP on heavier atoms without the main groups' f functions, with diffuse functions on N, chalcogens and halogens. Every structure, vibration and energy here is from DFT or beyond. ", "energies": "Final energies are single points by PySCF, in the def2-TZVPD basis with density fitting, in SMD's continuum of water at 25 °C, with SMD18's radii for Br and I and at least 2 Å for each metal. Elements past Kr have def2's scalar-relativistic core potentials, and there is no other relativity, no spin–orbit coupling and no counterpoise correction. The second continuum is C-PCM, with 1.2 times the van der Waals radii (1.32 Å for H, and at least 2.4 Å for metals) and no surface tensions. The values in a vacuum are on the same structures. There most ions with two or more negative charges don't bind their last electrons, which only the basis holds in. CCSD(T) is a composite estimate of its basis limit in a vacuum, with ωB97M-V's solvation energy added: Hartree–Fock in quadruple zeta, MP2's correlation extrapolated from triple and quadruple zeta (both by PySCF), and Psi4's DLPNO-CCSD(T) less its local MP2 in triple zeta, with its normal cut-offs, but for a tight one on pairs and looser ones on triples. The bases are jun-cc-pV(n+d)Z for H, B to F and Al to Cl, cc-pwCVnZ for the d block, and aug-cc-pwCVnZ less its highest diffuse shell for the heavier p block, with core potentials from Cu on. The d block's outer cores and the heavier p block's d shells are correlated, and other cores are frozen. On 14 small reactions of ours, the local approximation was 0.014 eV (0.6% of their mean size) from canonical CCSD(T) on average, and at most 0.04 eV (3%), and bound every complex a little too weakly.", "charges_and_bond_orders": "Charges, Wiberg's bond orders (both in intrinsic atomic orbitals) and frontier levels are ωB97M-V's in SMD. Atoms are numbered by their lines in that point's own structure, and angles are in degrees.", "free_energies": "A free energy adds to each method's energy the zero-point and thermal terms of a rigid rotor and harmonic oscillator, with Grimme's free-rotor entropy for soft modes, at 1 mol/L. Each state is the lowest arrangement that was found for it, with no symmetry number or entropy of conformers, so values are for one bond. Changes of conformer and of hydrogen bonds, the moves of protons away from an intermediate's centre or within the reactants' and products' complexes, and a metal's uptake of water are all taken to be fast.", "barriers_and_rates": "The barrier is the largest rise in free energy along the path, from the separate reactants, their complex, or any intermediate that is reached before that rise's top. B3LYP-D4, with estimated thermal terms, judges which minima off the path are so reached. But where such a minimum seemed deep enough to raise the barrier, and its way in lay within about 30 kJ/mol of that top, ωB97M-V at 25 °C settles it for all methods. Every method's barrier is along the path that is lowest by ωB97M-V, which needn't be its own lowest. Rates are Eyring's, with no tunnelling or recrossing. The continuum is that of pure water at 25 °C at every temperature, which is a rough stand-in for a hot or concentrated bath, and its own entropy is counted in the energy. Bringing molecules together costs a gas's entropy here, so a barrier from the separate reactants probably grows too fast with temperature, by roughly 15 kJ/mol in 100 K, and these rates give no reliable activation energy."}, "known_errors": "These calculations missed their check against measurements, in every method. On 31 measured rates of molecules in water, ωB97M-V's barriers are 13 kJ/mol (17%) off on average, which is over a hundredfold in rate. It orders 49 of 53 clearly different pairs of molecules' rates rightly, but its differences are about as far off as the measured ones are large. Against 19 etch rates of Si, Ge and their compounds, each taken as one site's barrier, it's 27 kJ/mol (30%) off, and orders only 16 of 21 clear pairs rightly, so it doesn't predict selectivities. Its 22 activation energies are 30 kJ/mol (51%) too low on average. No molecule tested an oxidation, fluoride's attack on Si, or any bond of Si or Ge but Si–O, and nothing tested HfO₂, ZrO₂, a low-k film or any III–V compound but AlN. For bonds of Ge, ωB97M-V rightly makes SiGe slower than Si in TMAH, but with a barrier 40 kJ/mol (46%) too high. That of Ge in H₂O₂ is 57 (83%) too high, which wrongly makes it slower than Si there, though it really etches far faster. In our own tests, three new searches in place of the one, with an earlier and less thorough way of following them up, moved 102 barriers by 4 kJ/mol (6%) on average, 13 of them by over 10, and by at most 26. Converging and vibrating the structures again in a triple-zeta basis on every atom moved 21 smaller cases' barriers by 1.2 kJ/mol (1.4%) on average, and by at most 4. The forces leave out the grid's response. Adding it, on a finer grid, moved 34 structures' free energies by 0.3 kJ/mol on average (0.4% of a typical barrier), and by at most 3.", "separate_reactants": {"about": "The zero of every level is the cluster alone at 1 mol/L, and the etchant together with its waters at 1 mol/L, each in the continuum.", "cluster": {"centre": "Ge2", "centre's_charge": 0.85, "centre's_neighbours": [{"atoms": "Ge2–Si5", "group": "SiH₃, which leaves", "length_ang": 2.409, "bond_order": 0.93, "charge": 0.41}, {"atoms": "Ge2–O1", "group": "OH", "length_ang": 1.83, "bond_order": 0.74, "charge": -0.89, "hydrogen_bonds_accepted": 0, "angle_from_the_leaving_atom": 109}, {"atoms": "Ge2–O3", "group": "OH", "length_ang": 1.83, "bond_order": 0.74, "charge": -0.89, "hydrogen_bonds_accepted": 0, "angle_from_the_leaving_atom": 110}, {"atoms": "Ge2–Si4", "group": "SiH₃", "length_ang": 2.398, "bond_order": 0.96, "charge": 0.44, "angle_from_the_leaving_atom": 123}], "highest_filled_eV": -9.511, "lowest_empty_eV": 0.824}, "etchant_with_its_waters": {"molecules": "F⁻ + 2 H₂O", "highest_filled_eV": -10.877, "imaginary_modes_counted_as_real_per_cm": ["32i"]}}, "mechanism": "associative: the centre takes a new group, and the bond breaks afterwards", "lowest_path_found": [{"point": "the reactants' complex", "molecules": "GeSi₂H₈O₂ + F⁻ + 2 H₂O", "free_energy_at_25_C_kJ_per_mol": {"ωB97M-V": 7.3, "PBE0-D3(BJ)": 4.6, "r²SCAN-D4": -0.3, "LC-ωPBE-D3(BJ)": 10.2, "CCSD(T)": 8.9, "ωB97M-V in C-PCM": 5.5}, "energy_without_thermal_terms_by_ωB97M-V_kJ_per_mol": -51.8, "centre": "Ge2", "centre's_charge": 0.85, "centre's_neighbours": [{"atoms": "Ge2–Si5", "group": "SiH₃, which leaves", "length_ang": 2.399, "bond_order": 0.96, "charge": 0.43}, {"atoms": "Ge2–O1", "group": "OH", "length_ang": 1.816, "bond_order": 0.77, "charge": -0.92, "hydrogen_bonds_accepted": 0, "angle_from_the_leaving_atom": 106}, {"atoms": "Ge2–O3", "group": "OH", "length_ang": 1.825, "bond_order": 0.75, "charge": -0.91, "hydrogen_bonds_accepted": 0, "angle_from_the_leaving_atom": 105}, {"atoms": "Ge2–Si4", "group": "SiH₃", "length_ang": 2.411, "bond_order": 0.92, "charge": 0.38, "angle_from_the_leaving_atom": 120}], "imaginary_modes_counted_as_real_per_cm": ["40i"]}, {"point": "saddle 1", "what": "Between the two ends of its descents, Ge2–F6 forms.", "unstable_mode_per_cm": "78i", "that_mode_mostly_changes": ["Ge2–F6"], "free_energy_at_25_C_kJ_per_mol": {"ωB97M-V": 27.2, "PBE0-D3(BJ)": 34.8, "r²SCAN-D4": 26.6, "LC-ωPBE-D3(BJ)": 36.4, "CCSD(T)": 36.3, "ωB97M-V in C-PCM": 23.6}, "energy_without_thermal_terms_by_ωB97M-V_kJ_per_mol": -34.9, "centre": "Ge2", "centre's_charge": 0.86, "centre's_neighbours": [{"atoms": "Ge2–Si5", "group": "SiH₃, which leaves", "length_ang": 2.384, "bond_order": 0.95, "charge": 0.43}, {"atoms": "Ge2–O1", "group": "OH", "length_ang": 1.845, "bond_order": 0.7, "charge": -0.85, "hydrogen_bonds_accepted": 1, "angle_from_the_leaving_atom": 107}, {"atoms": "Ge2–O3", "group": "OH", "length_ang": 1.872, "bond_order": 0.66, "charge": -0.93, "hydrogen_bonds_accepted": 0, "angle_from_the_leaving_atom": 108}, {"atoms": "Ge2–Si4", "group": "SiH₃", "length_ang": 2.383, "bond_order": 0.94, "charge": 0.43, "angle_from_the_leaving_atom": 125}, {"atoms": "Ge2–F6", "group": "F", "length_ang": 2.425, "bond_order": 0.14, "charge": -0.73, "hydrogen_bonds_accepted": 1, "angle_from_the_leaving_atom": 74}]}, {"point": "intermediate 1", "what": "an adduct", "molecules": "GeSi₂H₈O₂F⁻ + 2 H₂O", "free_energy_at_25_C_kJ_per_mol": {"ωB97M-V": 22.8, "PBE0-D3(BJ)": 30.6, "r²SCAN-D4": 20.5, "LC-ωPBE-D3(BJ)": 32.6, "CCSD(T)": 33.1, "ωB97M-V in C-PCM": 20.1}, "energy_without_thermal_terms_by_ωB97M-V_kJ_per_mol": -42.1, "centre": "Ge2", "centre's_charge": 0.88, "centre's_neighbours": [{"atoms": "Ge2–Si5", "group": "SiH₃, which leaves", "length_ang": 2.39, "bond_order": 0.94, "charge": 0.41}, {"atoms": "Ge2–O1", "group": "OH", "length_ang": 1.88, "bond_order": 0.64, "charge": -0.93, "hydrogen_bonds_accepted": 0, "angle_from_the_leaving_atom": 99}, {"atoms": "Ge2–O3", "group": "OH", "length_ang": 1.847, "bond_order": 0.69, "charge": -0.86, "hydrogen_bonds_accepted": 1, "angle_from_the_leaving_atom": 117}, {"atoms": "Ge2–Si4", "group": "SiH₃", "length_ang": 2.393, "bond_order": 0.93, "charge": 0.41, "angle_from_the_leaving_atom": 123}, {"atoms": "Ge2–F6", "group": "F", "length_ang": 2.277, "bond_order": 0.2, "charge": -0.71, "hydrogen_bonds_accepted": 1, "angle_from_the_leaving_atom": 80}]}, {"point": "saddle 2", "what": "Between the two ends of its descents, Ge2–Si5 breaks.", "unstable_mode_per_cm": "42i", "that_mode_mostly_changes": ["Ge2–Si5"], "free_energy_at_25_C_kJ_per_mol": {"ωB97M-V": 105.8, "PBE0-D3(BJ)": 108.5, "r²SCAN-D4": 103.3, "LC-ωPBE-D3(BJ)": 126.0, "CCSD(T)": 115.0, "ωB97M-V in C-PCM": 93.6}, "energy_without_thermal_terms_by_ωB97M-V_kJ_per_mol": 48.9, "centre": "Ge2", "centre's_charge": 1.33, "centre's_neighbours": [{"atoms": "Ge2–Si5", "group": "SiH₃, which leaves", "length_ang": 3.629, "bond_order": 0.08, "charge": -0.3}, {"atoms": "Ge2–O1", "group": "OH", "length_ang": 1.806, "bond_order": 0.73, "charge": -0.85, "hydrogen_bonds_accepted": 1, "angle_from_the_leaving_atom": 67}, {"atoms": "Ge2–O3", "group": "OH", "length_ang": 1.78, "bond_order": 0.82, "charge": -0.89, "hydrogen_bonds_accepted": 0, "angle_from_the_leaving_atom": 92}, {"atoms": "Ge2–Si4", "group": "SiH₃", "length_ang": 2.384, "bond_order": 0.92, "charge": 0.43, "angle_from_the_leaving_atom": 74}, {"atoms": "Ge2–F6", "group": "F", "length_ang": 1.805, "bond_order": 0.58, "charge": -0.61, "hydrogen_bonds_accepted": 0, "angle_from_the_leaving_atom": 161}]}, {"point": "intermediate 2", "what": "an intermediate with the bond broken and a new group on the centre", "molecules": "GeSiH₅O₂F + SiH₃⁻ + 2 H₂O", "free_energy_at_25_C_kJ_per_mol": {"ωB97M-V": 100.4, "PBE0-D3(BJ)": 102.3, "r²SCAN-D4": 96.2, "LC-ωPBE-D3(BJ)": 119.8, "CCSD(T)": 107.9, "ωB97M-V in C-PCM": 88.6}, "energy_without_thermal_terms_by_ωB97M-V_kJ_per_mol": 48.3, "centre": "Ge2", "centre's_charge": 1.35, "centre's_neighbours": [{"atoms": "Ge2–Si5", "group": "SiH₃, which leaves", "length_ang": 4.091, "bond_order": 0, "charge": -0.28}, {"atoms": "Ge2–O1", "group": "OH", "length_ang": 1.788, "bond_order": 0.78, "charge": -0.86, "hydrogen_bonds_accepted": 1, "angle_from_the_leaving_atom": 51}, {"atoms": "Ge2–O3", "group": "OH", "length_ang": 1.776, "bond_order": 0.83, "charge": -0.89, "hydrogen_bonds_accepted": 0, "angle_from_the_leaving_atom": 149}, {"atoms": "Ge2–Si4", "group": "SiH₃", "length_ang": 2.389, "bond_order": 0.92, "charge": 0.43, "angle_from_the_leaving_atom": 70}, {"atoms": "Ge2–F6", "group": "F", "length_ang": 1.805, "bond_order": 0.57, "charge": -0.61, "hydrogen_bonds_accepted": 0, "angle_from_the_leaving_atom": 104}]}, {"point": "saddle 3", "what": "Between the two ends of its descents, H9 moves from O1 to Si5.", "unstable_mode_per_cm": "1132i", "that_mode_mostly_changes": ["O1–H9", "Si5–H9"], "free_energy_at_25_C_kJ_per_mol": {"ωB97M-V": 107.5, "PBE0-D3(BJ)": 103.9, "r²SCAN-D4": 91.0, "LC-ωPBE-D3(BJ)": 121.6, "CCSD(T)": 114.3, "ωB97M-V in C-PCM": 96.2}, "energy_without_thermal_terms_by_ωB97M-V_kJ_per_mol": 66.0, "centre": "Ge2", "centre's_charge": 1.34, "centre's_neighbours": [{"atoms": "Ge2–Si5", "group": "SiH₃, which leaves", "length_ang": 4.077, "bond_order": 0, "charge": -0.04}, {"atoms": "Ge2–O1", "group": "OH", "length_ang": 1.759, "bond_order": 0.88, "charge": -0.92, "hydrogen_bonds_accepted": 1, "angle_from_the_leaving_atom": 45}, {"atoms": "Ge2–O3", "group": "OH", "length_ang": 1.788, "bond_order": 0.81, "charge": -0.9, "hydrogen_bonds_accepted": 0, "angle_from_the_leaving_atom": 141}, {"atoms": "Ge2–Si4", "group": "SiH₃", "length_ang": 2.39, "bond_order": 0.92, "charge": 0.41, "angle_from_the_leaving_atom": 74}, {"atoms": "Ge2–F6", "group": "F", "length_ang": 1.815, "bond_order": 0.55, "charge": -0.62, "hydrogen_bonds_accepted": 0, "angle_from_the_leaving_atom": 113}], "other_changing_bonds": [{"atoms": "O1–H9", "length_ang": 1.215, "bond_order": 0.41}, {"atoms": "Si5–H9", "length_ang": 1.866, "bond_order": 0.52}]}, {"point": "the products' complex", "molecules": "GeSiH₆O₃F⁻ + SiH₄ + H₂O", "free_energy_at_25_C_kJ_per_mol": {"ωB97M-V": -19.9, "PBE0-D3(BJ)": 5.4, "r²SCAN-D4": -15.3, "LC-ωPBE-D3(BJ)": -4.8, "CCSD(T)": -3.7, "ωB97M-V in C-PCM": -18.4}, "energy_without_thermal_terms_by_ωB97M-V_kJ_per_mol": -71.5, "centre": "Ge2", "centre's_charge": 1.33, "centre's_neighbours": [{"atoms": "Ge2–Si5", "group": "SiH₄, which leaves", "length_ang": 4.227, "bond_order": 0, "charge": 0.58}, {"atoms": "Ge2–O1", "group": "OH", "length_ang": 1.866, "bond_order": 0.64, "charge": -0.94, "hydrogen_bonds_accepted": 0}, {"atoms": "Ge2–O3", "group": "OH", "length_ang": 1.824, "bond_order": 0.71, "charge": -0.9, "hydrogen_bonds_accepted": 0}, {"atoms": "Ge2–Si4", "group": "SiH₃", "length_ang": 2.384, "bond_order": 0.9, "charge": 0.38}, {"atoms": "Ge2–F6", "group": "F", "length_ang": 2.098, "bond_order": 0.29, "charge": -0.68, "hydrogen_bonds_accepted": 1}, {"atoms": "Ge2–O8", "group": "OH", "length_ang": 1.822, "bond_order": 0.7, "charge": -0.89, "hydrogen_bonds_accepted": 0}]}], "barrier": {"at_25_C_kJ_per_mol": {"ωB97M-V": 107.5, "PBE0-D3(BJ)": 108.5, "r²SCAN-D4": 103.5, "LC-ωPBE-D3(BJ)": 126.0, "CCSD(T)": 115.0, "ωB97M-V in C-PCM": 96.2}, "range_over_the_methods_kJ_per_mol": 29.8, "that_range_as_percent_of_ωB97M-V's_barrier": 28, "by_ωB97M-V_it_runs": "from the separate reactants to saddle 3", "its_parts_by_ωB97M-V_kJ_per_mol": {"energy_in_a_vacuum": -50.7, "the_continuum": 116.7, "zero_point_energy": -7.4, "thermal_enthalpy": -0.7, "minus_T_times_entropy": 49.6}, "the_same_rise_by_the_structures'_B3LYP-D4_kJ_per_mol": 116.9}, "rates": [{"celsius": 25, "barrier_by_ωB97M-V_kJ_per_mol": 107.5, "log10_of_the_rate_per_second_with_1_mol_per_L_of_etchant": {"ωB97M-V": -6.0, "PBE0-D3(BJ)": -6.2, "r²SCAN-D4": -5.3, "LC-ωPBE-D3(BJ)": -9.3, "CCSD(T)": -7.4, "ωB97M-V in C-PCM": -4.1}, "log10_of_the_dilute_rate_constant_from_the_separate_reactants_by_ωB97M-V_L_per_mol_s": -6.0}, {"celsius": 80, "barrier_by_ωB97M-V_kJ_per_mol": 116.9, "log10_of_the_rate_per_second_with_1_mol_per_L_of_etchant": {"ωB97M-V": -4.4, "PBE0-D3(BJ)": -4.6, "r²SCAN-D4": -3.8, "LC-ωPBE-D3(BJ)": -7.2, "CCSD(T)": -5.6, "ωB97M-V in C-PCM": -2.8}}], "another_path": {"mechanism": "direct: no adduct of the new group was found to lie on the path", "points": ["the reactants' complex", {"point": "held point 1", "what": "No lower saddle was found for this part, in which Ge2–F6 forms and Ge2–Si5 breaks. In its place this is the structure relaxed with Ge2–Si5 held apart, from which DFT falls to the bonded side when it's let go.", "force_left_on_that_bond_eV_per_ang": 0.01, "free_energy_at_25_C_kJ_per_mol": {"ωB97M-V": 105.4, "PBE0-D3(BJ)": 107.8, "r²SCAN-D4": 103.4, "LC-ωPBE-D3(BJ)": 125.4, "CCSD(T)": 113.7, "ωB97M-V in C-PCM": 98.5}, "energy_without_thermal_terms_by_ωB97M-V_kJ_per_mol": 50.8, "centre": "Ge2", "centre's_charge": 1.37, "centre's_neighbours": [{"atoms": "Ge2–Si5", "group": "SiH₃, which leaves", "length_ang": 3.91, "bond_order": 0.04, "charge": -0.28}, {"atoms": "Ge2–O1", "group": "OH", "length_ang": 1.784, "bond_order": 0.8, "charge": -0.9, "hydrogen_bonds_accepted": 0, "angle_from_the_leaving_atom": 102}, {"atoms": "Ge2–O3", "group": "OH", "length_ang": 1.788, "bond_order": 0.78, "charge": -0.9, "hydrogen_bonds_accepted": 0, "angle_from_the_leaving_atom": 59}, {"atoms": "Ge2–Si4", "group": "SiH₃", "length_ang": 2.393, "bond_order": 0.91, "charge": 0.4, "angle_from_the_leaving_atom": 72}, {"atoms": "Ge2–F6", "group": "F", "length_ang": 1.798, "bond_order": 0.59, "charge": -0.6, "hydrogen_bonds_accepted": 0, "angle_from_the_leaving_atom": 152}]}, "intermediate 2", "saddle 3", "the products' complex"], "barrier_at_25_C_kJ_per_mol": {"ωB97M-V": 107.5, "PBE0-D3(BJ)": 107.8, "r²SCAN-D4": 103.7, "LC-ωPBE-D3(BJ)": 125.4, "CCSD(T)": 114.3, "ωB97M-V in C-PCM": 98.5}}, "net_reaction": {"about": "That bond's reaction with the neutral reagent, between separate molecules in the continuum with no explicit water, each at 1 mol/L but for water, which is pure. Against eight measured equilibria, ωB97M-V's net reactions are 28 kJ/mol (109%) too favourable for the four in which HF replaces a borate's OH, and 6 (47%) off on average for the rest. Against the NBS tables (Wagman et al., J. Phys. Chem. Ref. Data 11, Suppl. 2, 1982), ωB97M-V in SMD hydrates a lone HF 14 kJ/mol (43%) too weakly, and a water 4 kJ/mol (16%) too strongly, which by itself makes the side with HF too high.", "smiles": "F + [OH][Ge]([OH])([SiH3])[SiH3] >> [OH][Ge]([OH])([F])[SiH3] + [SiH4]", "free_energy_at_25_C_kJ_per_mol": {"ωB97M-V": -73.9, "PBE0-D3(BJ)": -56.6, "r²SCAN-D4": -72.8, "LC-ωPBE-D3(BJ)": -64.5, "CCSD(T)": -65.0, "ωB97M-V in C-PCM": -73.4}, "energy_without_thermal_terms_by_ωB97M-V_kJ_per_mol": -66.2}, "starts_in_the_search": 8954, "series": ["Ge–SiH₃, with OH or SiH₃ on the centre, in which what changes is the number of SiH₃ groups on the centre", "Ge(SiH₃)–SiH₃, with H or OH on the centre, in which what changes is the number of OH groups on the centre", "Ge(SiH₃)–SiH₃, with OH or F on the centre, in which what changes is the number of F groups on the centre", "M(OH)₂ with two M′H₃ groups, one of which leaves, in which what changes is the elements M and M′", "Ge(SiH₃)(OH)₂–SiH₃ with each etchant"], "structures_ang": {"the separate cluster": ["O -0.869 -1.745 0.795", "Ge -0.064 -0.153 0.389", "O 0.074 0.758 1.970", "Si 2.197 -0.765 -0.128", "Si -1.464 1.079 -1.136", "H -1.830 -1.659 0.901", "H -0.764 1.171 2.234", "H 2.761 -1.532 1.010", "H 2.994 0.466 -0.354", "H 2.204 -1.599 -1.355", "H -0.835 2.392 -1.423", "H -1.609 0.303 -2.392", "H -2.795 1.282 -0.510"], "the reactants' complex": ["O 1.541 -0.556 0.704", "Ge 0.834 0.779 -0.303", "O 0.225 2.044 0.864", "Si -1.043 -0.057 -1.565", "Si 2.687 1.800 -1.434", "F -0.446 -1.604 1.996", "O -1.539 -3.372 0.448", "O -1.639 0.650 2.372", "H 0.812 -1.013 1.216", "H -0.492 1.650 1.420", "H -0.698 -1.369 -2.171", "H -1.366 0.907 -2.650", "H -2.226 -0.210 -0.684", "H 3.713 2.203 -0.439", "H 2.215 2.997 -2.175", "H 3.276 0.830 -2.391", "H -1.108 -2.684 1.028", "H -1.035 -3.352 -0.378", "H -1.221 -0.251 2.233", "H -2.490 0.608 1.912"], "saddle 1": ["O 1.093 -0.867 1.059", "Ge 0.180 0.733 0.967", "O 1.149 1.723 2.227", "Si -1.956 0.650 2.021", "Si 0.625 1.666 -1.181", "F -1.308 -0.396 -0.580", "O 1.748 -2.505 -1.069", "O -0.679 -2.047 -2.389", "H 1.190 -1.171 1.974", "H 2.050 1.914 1.924", "H -1.914 1.273 3.374", "H -2.953 1.394 1.212", "H -2.390 -0.760 2.181", "H 1.716 2.679 -1.103", "H -0.590 2.351 -1.689", "H 1.046 0.610 -2.133", "H 1.561 -1.941 -0.285", "H 0.935 -2.405 -1.615", "H -0.554 -1.539 -3.204", "H -0.949 -1.365 -1.690"], "intermediate 1": ["O 2.394 1.437 -0.112", "Ge 0.621 0.830 -0.265", "O 0.332 0.775 1.558", "Si -0.600 2.616 -1.288", "Si 1.048 -1.250 -1.363", "F -1.484 -0.037 -0.276", "O -1.936 -2.151 1.127", "O 0.471 -1.859 2.571", "H 2.441 2.318 0.290", "H -0.625 0.675 1.684", "H -1.200 2.152 -2.565", "H -1.685 3.070 -0.380", "H 0.274 3.785 -1.588", "H 2.496 -1.425 -1.659", "H 0.596 -2.397 -0.541", "H 0.311 -1.264 -2.653", "H -1.777 -1.346 0.550", "H -1.917 -2.904 0.518", "H 0.608 -0.931 2.282", "H -0.366 -2.094 2.110"], "saddle 2": ["O 0.385 -0.434 -1.251", "Ge 0.885 0.803 -0.035", "O -0.522 1.574 0.738", "Si 2.651 0.300 1.486", "Si 0.075 -2.414 1.434", "F 1.433 2.050 -1.220", "O -2.626 1.955 -0.946", "O -1.745 0.192 -2.832", "H 0.233 -1.242 -0.683", "H -1.297 1.702 0.126", "H 3.499 1.509 1.645", "H 3.431 -0.808 0.894", "H 2.044 -0.081 2.778", "H 1.195 -3.171 2.140", "H -0.583 -1.831 2.680", "H -0.874 -3.595 1.248", "H -2.392 1.334 -1.683", "H -3.448 1.603 -0.572", "H -0.942 -0.065 -2.312", "H -1.403 0.617 -3.633"], "intermediate 2": ["O -0.356 -0.450 0.532", "Ge 0.074 0.912 -0.545", "O -1.062 2.237 -0.216", "Si 2.374 1.550 -0.654", "Si 2.448 -2.095 0.891", "F -0.444 0.315 -2.168", "O -3.623 1.360 0.041", "O -2.952 -1.211 0.693", "H 0.474 -1.032 0.687", "H -2.005 1.927 -0.125", "H 2.453 2.819 -1.418", "H 2.855 1.733 0.732", "H 3.097 0.464 -1.350", "H 3.697 -1.362 1.373", "H 2.560 -3.299 1.821", "H 3.071 -2.744 -0.342", "H -4.065 1.376 -0.822", "H -3.479 0.399 0.239", "H -3.137 -1.864 0.002", "H -1.979 -1.034 0.628"], "saddle 3": ["O 0.191 0.632 -0.171", "Ge -0.685 -0.721 0.534", "O -0.123 -1.074 2.194", "Si -0.903 -2.705 -0.782", "Si 0.778 0.186 -3.162", "F -2.356 -0.069 0.813", "O 0.519 1.188 3.595", "O 0.907 2.693 1.355", "H 0.425 0.474 -1.353", "H 0.101 -0.256 2.712", "H -1.704 -3.695 -0.024", "H -1.584 -2.331 -2.042", "H 0.456 -3.227 -1.054", "H 1.295 -1.184 -3.547", "H 1.805 1.072 -3.836", "H -0.384 0.322 -4.123", "H 0.251 3.395 1.232", "H -0.254 1.517 4.078", "H 0.624 1.959 0.737", "H 0.642 1.823 2.842"], "the products' complex": ["O 1.878 -0.296 -1.987", "Ge 0.373 -0.986 -1.127", "O 0.171 -2.368 -2.301", "Si 1.272 -1.320 1.056", "Si 0.355 2.787 0.779", "F -1.354 -1.782 -0.241", "O -2.807 -0.327 1.405", "O -0.687 0.430 -1.562", "H 1.703 -0.100 -2.920", "H -0.611 -2.874 -2.029", "H 0.444 -0.590 2.046", "H 1.232 -2.772 1.360", "H 2.677 -0.847 1.153", "H 1.449 1.821 0.528", "H 0.011 3.500 -0.474", "H -0.836 2.076 1.302", "H -2.249 -0.876 0.798", "H -2.262 0.452 1.593", "H 0.807 3.774 1.793", "H -1.566 0.298 -1.174"], "held point 1": ["O 2.295 -1.023 0.021", "Ge 1.795 0.343 1.055", "O 1.320 -0.335 2.639", "Si 0.413 2.041 0.088", "Si -1.924 -0.576 1.834", "F 3.379 1.058 1.519", "O 1.238 -0.718 -2.454", "O -1.467 -0.966 -2.059", "H 1.959 -0.911 -0.908", "H 0.322 -0.453 2.588", "H -0.716 1.390 -0.606", "H -0.052 2.901 1.199", "H 1.246 2.815 -0.865", "H -2.852 0.599 1.541", "H -2.919 -1.399 2.648", "H -2.159 -1.314 0.510", "H 0.259 -0.786 -2.326", "H 1.385 0.165 -2.826", "H -1.695 -1.071 -1.113", "H -1.827 -1.760 -2.485"]}, "run_times": ["search by a learned potential (OrbMol-v2) plus a model of solvation, 2 runs (13 to 20 atoms): 35 to 1,087 s each on 16 vCPUs (AMD EPYC).", "convergence of saddles, with the descents to their ends, by B3LYP-D4 in C-PCM water, in PySCF, 4 runs (20 atoms): 345 to 623 s each on 8 vCPUs (AMD EPYC, Intel Xeon).", "relaxation of the lowest candidates by B3LYP-D4 in C-PCM water, in PySCF, 4 runs (20 atoms): 214 to 279 s each on 8 vCPUs (AMD EPYC).", "vibrations by B3LYP-D4 in C-PCM water, in PySCF, 9 runs (13 to 20 atoms): 110 to 654 s each on 16 vCPUs (AMD EPYC, Intel Xeon).", "relaxation of the lowest candidates by B3LYP-D4 in C-PCM water, in PySCF, 5 runs (2 to 13 atoms): 12 to 128 s each on 4 vCPUs (AMD EPYC, Intel Xeon).", "search by a learned potential (OrbMol-v2) plus a model of solvation, 4 runs (2 to 10 atoms): 11 to 398 s each on 4 vCPUs (AMD EPYC).", "vibrations by B3LYP-D4 in C-PCM water, in PySCF, 4 runs (2 to 10 atoms): 7 to 150 s each on 4 vCPUs (AMD EPYC).", "def2-TZVPD single points in PySCF, in four functionals in SMD water, and in ωB97M-V also in C-PCM and a vacuum, 13 runs (2 to 20 atoms): 11 to 695 s each on 4 vCPUs (AMD EPYC, Intel Xeon)."]}